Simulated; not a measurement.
{"series": "Ions by the loss of NH2 from InHₙ(NH2), in the gas", "what_changes": "the number of H ligands, n", "about": "These values are gathered from the members' own records, and the series may have further members that aren't given here. A pair of members is compared in the methods that have both. The methods disagree on it if two put it in opposite orders, each by more than any stated margin, and it's otherwise too close to tell if one is within that margin. Signs are counted likewise. A percentage is null where the mean size is within the margin. Agreement between methods doesn't show that they're right.", "quantities": [{"quantity": "the threshold at 0 K of dissociative attachment, with the electron on what is lost, in eV", "methods_and_checks": ["A threshold is the least energy that an electron has to bring for the parts at rest, with no barrier or resonance calculated, and a negative one means that the step gives out energy. Single points in PySCF, in a triple-zeta basis with diffuse functions (quadruple zeta for CCSD(T)), on ωB97X-D3(BJ) structures, with a shared spin–orbit shift and, unless the value is vertical, zero-point energy. A member may never have been made. Each ion has the lowest form that any start reached. Other isomers weren't searched for, and may lie lower. Thresholds of attachment aren't checked against measurements."], "members": [{"member": "e⁻ + In(NH2) → In + NH2⁻", "ωB97M-V": 2.37, "PBE0-D3(BJ)": 2.41, "r²SCAN-D4": 2.4, "B2GP-PLYP-D3(BJ)": 2.41, "CCSD(T)": 2.33}, {"member": "e⁻ + InH(NH2) → InH + NH2⁻", "ωB97M-V": 0.98, "PBE0-D3(BJ)": 1.1, "r²SCAN-D4": 1.17, "B2GP-PLYP-D3(BJ)": 0.97, "CCSD(T)": 0.89}, {"member": "e⁻ + InH2(NH2) → InH2 + NH2⁻", "ωB97M-V": 2.63, "PBE0-D3(BJ)": 2.62, "r²SCAN-D4": 2.54, "B2GP-PLYP-D3(BJ)": 2.63, "CCSD(T)": 2.6}], "agreement": {"margin": 0.05, "all methods": {"on_each_member's_sign": {"agree": 3, "disagree": 0}, "on_each_pair's_order": {"agree": 3, "disagree": 0}}, "PBE0-D3(BJ) against ωB97M-V": {"on_each_member's_sign": {"agree": 3, "disagree": 0}, "on_each_pair's_order": {"agree": 3, "disagree": 0}, "mean_difference": 0.05, "mean_absolute_difference_as_percent_of_the_mean_size": 2.8, "mean_absolute_difference_in_changes_between_members_as_percent_of_their_mean_size": 7.9}, "r²SCAN-D4 against ωB97M-V": {"on_each_member's_sign": {"agree": 3, "disagree": 0}, "on_each_pair's_order": {"agree": 3, "disagree": 0}, "mean_difference": 0.0433, "mean_absolute_difference_as_percent_of_the_mean_size": 5.2, "mean_absolute_difference_in_changes_between_members_as_percent_of_their_mean_size": 17.0}, "B2GP-PLYP-D3(BJ) against ωB97M-V": {"on_each_member's_sign": {"agree": 3, "disagree": 0}, "on_each_pair's_order": {"agree": 3, "disagree": 0}, "mean_difference": 0.01, "mean_absolute_difference_as_percent_of_the_mean_size": 0.8, "mean_absolute_difference_in_changes_between_members_as_percent_of_their_mean_size": 3.0}, "CCSD(T) against ωB97M-V": {"on_each_member's_sign": {"agree": 3, "disagree": 0}, "on_each_pair's_order": {"agree": 3, "disagree": 0}, "mean_difference": -0.0533, "mean_absolute_difference_as_percent_of_the_mean_size": 2.7, "mean_absolute_difference_in_changes_between_members_as_percent_of_their_mean_size": 3.6}}}, {"quantity": "the threshold at 0 K of dissociative ionisation, in eV", "methods_and_checks": ["A threshold is the least energy that an electron has to bring for the parts at rest, with no barrier or resonance calculated, and a negative one means that the step gives out energy. Single points in PySCF, in a triple-zeta basis with diffuse functions (quadruple zeta for CCSD(T)), on ωB97X-D3(BJ) structures, with a shared spin–orbit shift and, unless the value is vertical, zero-point energy. A member may never have been made. Each ion has the lowest form that any start reached. Other isomers weren't searched for, and may lie lower. The check that follows covers only the members that are marked as within it. On 16 measured thresholds of dissociative ionisation (of halomethanes, three hydrides and three carbonyls), ωB97M-V is off by a mean of 0.25 eV (2.1%), which passes the limit of 3% that was set beforehand, as do its trends."], "members": [{"member": "e⁻ + In(NH2) → In⁺ + NH2 + 2 e⁻", "ωB97M-V": 8.81, "PBE0-D3(BJ)": 8.77, "r²SCAN-D4": 8.84, "B2GP-PLYP-D3(BJ)": 8.79, "CCSD(T)": 8.81}, {"member": "e⁻ + InH(NH2) → InH⁺ + NH2 + 2 e⁻", "ωB97M-V": 9.68, "PBE0-D3(BJ)": 9.56, "r²SCAN-D4": 9.58, "B2GP-PLYP-D3(BJ)": 9.56, "CCSD(T)": 9.64}, {"member": "e⁻ + InH2(NH2) → InH2⁺ + NH2 + 2 e⁻", "ωB97M-V": 9.96, "PBE0-D3(BJ)": 9.86, "r²SCAN-D4": 9.87, "B2GP-PLYP-D3(BJ)": 9.92, "CCSD(T)": 10.0}], "agreement": {"margin": 0.05, "all methods": {"on_each_member's_sign": {"agree": 3, "disagree": 0}, "on_each_pair's_order": {"agree": 3, "disagree": 0}}, "PBE0-D3(BJ) against ωB97M-V": {"on_each_member's_sign": {"agree": 3, "disagree": 0}, "on_each_pair's_order": {"agree": 3, "disagree": 0}, "mean_difference": -0.0867, "mean_absolute_difference_as_percent_of_the_mean_size": 0.9, "mean_absolute_difference_in_changes_between_members_as_percent_of_their_mean_size": 7.0}, "r²SCAN-D4 against ωB97M-V": {"on_each_member's_sign": {"agree": 3, "disagree": 0}, "on_each_pair's_order": {"agree": 3, "disagree": 0}, "mean_difference": -0.0533, "mean_absolute_difference_as_percent_of_the_mean_size": 0.8, "mean_absolute_difference_in_changes_between_members_as_percent_of_their_mean_size": 11.3}, "B2GP-PLYP-D3(BJ) against ωB97M-V": {"on_each_member's_sign": {"agree": 3, "disagree": 0}, "on_each_pair's_order": {"agree": 3, "disagree": 0}, "mean_difference": -0.06, "mean_absolute_difference_as_percent_of_the_mean_size": 0.6, "mean_absolute_difference_in_changes_between_members_as_percent_of_their_mean_size": 8.7}, "CCSD(T) against ωB97M-V": {"on_each_member's_sign": {"agree": 3, "disagree": 0}, "on_each_pair's_order": {"agree": 3, "disagree": 0}, "mean_difference": 0.0, "mean_absolute_difference_as_percent_of_the_mean_size": 0.3, "mean_absolute_difference_in_changes_between_members_as_percent_of_their_mean_size": 7.0}}}, {"quantity": "the threshold at 0 K of dissociative attachment, with the electron on what remains, in eV", "methods_and_checks": ["A threshold is the least energy that an electron has to bring for the parts at rest, with no barrier or resonance calculated, and a negative one means that the step gives out energy. Single points in PySCF, in a triple-zeta basis with diffuse functions (quadruple zeta for CCSD(T)), on ωB97X-D3(BJ) structures, with a shared spin–orbit shift and, unless the value is vertical, zero-point energy. A member may never have been made. Each ion has the lowest form that any start reached. Other isomers weren't searched for, and may lie lower. Thresholds of attachment aren't checked against measurements."], "members": [{"member": "e⁻ + In(NH2) → In⁻ + NH2", "note": "One determinant may give only part of the spin–orbit lowering of the free In⁻, so thresholds that produce it may be too high.", "ωB97M-V": 2.8, "PBE0-D3(BJ)": 2.57, "r²SCAN-D4": 2.48, "B2GP-PLYP-D3(BJ)": 2.83, "CCSD(T)": 2.75}, {"member": "e⁻ + InH(NH2) → InH⁻ + NH2", "ωB97M-V": 1.39, "PBE0-D3(BJ)": 1.27, "r²SCAN-D4": 1.24, "B2GP-PLYP-D3(BJ)": 1.37, "CCSD(T)": 1.32}, {"member": "e⁻ + InH2(NH2) → InH2⁻ + NH2", "ωB97M-V": 1.94, "PBE0-D3(BJ)": 1.84, "r²SCAN-D4": 1.77, "B2GP-PLYP-D3(BJ)": 1.95, "CCSD(T)": 1.91}], "agreement": {"margin": 0.05, "all methods": {"on_each_member's_sign": {"agree": 3, "disagree": 0}, "on_each_pair's_order": {"agree": 3, "disagree": 0}}, "PBE0-D3(BJ) against ωB97M-V": {"on_each_member's_sign": {"agree": 3, "disagree": 0}, "on_each_pair's_order": {"agree": 3, "disagree": 0}, "mean_difference": -0.15, "mean_absolute_difference_as_percent_of_the_mean_size": 7.3, "mean_absolute_difference_in_changes_between_members_as_percent_of_their_mean_size": 9.2}, "r²SCAN-D4 against ωB97M-V": {"on_each_member's_sign": {"agree": 3, "disagree": 0}, "on_each_pair's_order": {"agree": 3, "disagree": 0}, "mean_difference": -0.213, "mean_absolute_difference_as_percent_of_the_mean_size": 10.4, "mean_absolute_difference_in_changes_between_members_as_percent_of_their_mean_size": 12.1}, "B2GP-PLYP-D3(BJ) against ωB97M-V": {"on_each_member's_sign": {"agree": 3, "disagree": 0}, "on_each_pair's_order": {"agree": 3, "disagree": 0}, "mean_difference": 0.00667, "mean_absolute_difference_as_percent_of_the_mean_size": 1.0, "mean_absolute_difference_in_changes_between_members_as_percent_of_their_mean_size": 3.5}, "CCSD(T) against ωB97M-V": {"on_each_member's_sign": {"agree": 3, "disagree": 0}, "on_each_pair's_order": {"agree": 3, "disagree": 0}, "mean_difference": -0.05, "mean_absolute_difference_as_percent_of_the_mean_size": 2.4, "mean_absolute_difference_in_changes_between_members_as_percent_of_their_mean_size": 2.8}}}]}